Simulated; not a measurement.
{"material": "amorphous Si₀.₈Be₀.₂O₁.₈ on GaAs", "family": "amorphous insulators on silicon, germanium and other cubic channels", "design": {"channel": "GaAs", "host": "Si", "guest": "Be", "share": 0.2, "nitrogen": 0}, "what": "one periodic stack of amorphous Si₀.₈Be₀.₂O₁.₈ and GaAs(001), with two interfaces", "formula": "Be11Ga48As40O111Si44", "method": "A stack is periodic, with two abrupt interfaces on GaAs(001), and has no native oxide, interlayer, hydrogen or fixed charge. Both of the channel's faces end in Ga. The insulator has just enough extra anions to take the electrons of the faces' cut bonds. The insulator was melted and quenched between the faces by the learned potential PET-MAD, with every mass set to 25 u, under restraints that keep the channel whole, its back bonds free of anions, the anions apart and the film unpolarised. Then r²SCAN relaxed it for up to about eight steps at one k-point, with the channel's inner planes held, and lined up the two sides by the potentials at their atoms. The insulator's edges are medians over 6 cells of the glass alone, which PET-MAD quenched and r²SCAN relaxed. They are from PBE0 with 1/ε∞ of exact exchange, in one snapshot of PET-MAD's zero-point and 300 K vibrations. The channel's edges are HSE06's at r²SCAN's lattice, with the valence edge raised as spin–orbit coupling raises r²SCAN's. The code is our DFT code, but for the channel's lattice and spin–orbit shift and the glass's ε∞, which are VASP's.", "check_against_measurements": {"summary": "This method failed its check, against internal photoemission from one group on 12 channels and photoemission from seven groups on silicon. Between channels, a change in the insulator's conduction edge over the channel's valence edge was 0.68 eV off (root mean square), where 0.5 was allowed and predicting no change gives 0.70. A change of insulator was 0.69 eV off for electrons, against 0.64, and 0.87 for holes, against 0.92. Without silica, both were about twice as far off as predicting no change. Against internal photoemission, the conduction edges of insulators other than silica lay 0.5 eV too low on silicon, on average, and 0.5 eV too high on germanium. Barriers for holes were 0.7 eV too high on average, and Al₂O₃'s and HfO₂'s on silicon 0.9 to 2.3 eV too high. Nine of the alloy channels weren't compared, SiGe among them. The channel's gap, which the barrier for electrons subtracts, is unchecked, as are the density, the permittivity and the bonds.", "properties": {}}, "caveats": ["The potential feels no long-range field, and it sets where the ions near the interface end up, and so the interface's dipole. Melting eight pairs again in r²SCAN moved their mean barriers by up to 0.7 eV, and the standard errors leave that out.", "A stack has a gap if r²SCAN gives it over 0.3 eV at its one k-point. The others are averaged in, and the mean is unsound if they are the majority.", "By our own rule, a cell is partly crystallised if its cations' strongest Bragg peak is over half a perfect crystal's. Glassy ones have 0.15 to 0.4 of it, and some lie between.", "The hybrid's gaps of these glasses can miss those of real films by about 2 eV either way. Silica's is 9.9 eV against a measured 8.9 (Afanas'ev and Stesmans, 2000)."], "this_stack": {"electron_barrier_ev": 4.924, "hole_barrier_ev": 3.137, "r2scan_gap_at_one_k_point_ev": 1.794}, "mean_of_all_stacks": {"electron_barrier_ev": 4.207, "hole_barrier_ev": 3.854, "percent_with_a_gap": 90.0}, "partly_crystallised": false, "strongest_bragg_peak_of_the_cations": 0.146, "mean_atom_of_the_channel_faces": {"bonds_to_insulator_anions": 1.875, "bonds_to_insulator_cations": 0.188, "bonds_along_the_face": 0.0, "share_with_under_four_bonds": 0.125}, "largest_force_left_ev_angstrom": 0.098, "quench_ps": 13.8, "structure_from_learned_potential": {"lattice_angstrom": [[11.336, 0.0, 0.0], [0.0, 11.336, 0.0], [0.0, 0.0, 34.054]], "sites_fractional": [["Ga", 0.0398, 0.011, 0.4158], ["Ga", 0.2368, 0.244, 0.4156], ["Ga", 0.9787, 0.4991, 0.4044], ["Ga", 0.2471, 0.7415, 0.4088], ["Ga", 0.4395, 0.9778, 0.4211], ["Ga", 0.7604, 0.258, 0.4111], ["Ga", 0.5273, 0.5243, 0.4205], ["Ga", 0.7172, 0.7637, 0.4274], ["As", 0.1254, 0.377, 0.3736], ["As", 0.3705, 0.1289, 0.3733], ["As", 0.1323, 0.877, 0.3703], ["As", 0.3857, 0.6198, 0.3743], ["As", 0.6232, 0.3802, 0.3753], ["As", 0.8867, 0.1211, 0.3761], ["As", 0.6085, 0.8858, 0.3815], ["As", 0.8582, 0.649, 0.3765], ["Ga", 0.9994, 0.2481, 0.3321], ["Ga", 0.2535, 0.0042, 0.3306], ["Ga", 0.9979, 0.752, 0.3329], ["Ga", 0.2554, 0.5009, 0.3326], ["Ga", 0.5008, 0.252, 0.3332], ["Ga", 0.7503, 0.0013, 0.3355], ["Ga", 0.5018, 0.7534, 0.3338], ["Ga", 0.7499, 0.5048, 0.3338], ["As", 0.125, 0.125, 0.2913], ["As", 0.375, 0.375, 0.2913], ["As", 0.125, 0.625, 0.2913], ["As", 0.375, 0.875, 0.2913], ["As", 0.625, 0.125, 0.2913], ["As", 0.875, 0.375, 0.2913], ["As", 0.625, 0.625, 0.2913], ["As", 0.875, 0.875, 0.2913], ["Ga", 0.0, 0.0, 0.2497], ["Ga", 0.25, 0.25, 0.2497], ["Ga", 0.0, 0.5, 0.2497], ["Ga", 0.25, 0.75, 0.2497], ["Ga", 0.5, 0.0, 0.2497], ["Ga", 0.75, 0.25, 0.2497], ["Ga", 0.5, 0.5, 0.2497], ["Ga", 0.75, 0.75, 0.2497], ["As", 0.125, 0.375, 0.2081], ["As", 0.375, 0.125, 0.2081], ["As", 0.125, 0.875, 0.2081], ["As", 0.375, 0.625, 0.2081], ["As", 0.625, 0.375, 0.2081], ["As", 0.875, 0.125, 0.2081], ["As", 0.625, 0.875, 0.2081], ["As", 0.875, 0.625, 0.2081], ["Ga", 0.0, 0.25, 0.1664], ["Ga", 0.25, 0.0, 0.1664], ["Ga", 0.0, 0.75, 0.1664], ["Ga", 0.25, 0.5, 0.1664], ["Ga", 0.5, 0.25, 0.1664], ["Ga", 0.75, 0.0, 0.1664], ["Ga", 0.5, 0.75, 0.1664], ["Ga", 0.75, 0.5, 0.1664], ["As", 0.125, 0.125, 0.1248], ["As", 0.375, 0.375, 0.1248], ["As", 0.125, 0.625, 0.1248], ["As", 0.375, 0.875, 0.1248], ["As", 0.625, 0.125, 0.1248], ["As", 0.875, 0.375, 0.1248], ["As", 0.625, 0.625, 0.1248], ["As", 0.875, 0.875, 0.1248], ["Ga", 0.0055, 0.9919, 0.0811], ["Ga", 0.2497, 0.2526, 0.0813], ["Ga", 0.0028, 0.4961, 0.0818], ["Ga", 0.243, 0.7524, 0.0833], ["Ga", 0.5045, 0.9979, 0.0856], ["Ga", 0.7588, 0.2442, 0.0836], ["Ga", 0.4943, 0.505, 0.0832], ["Ga", 0.7537, 0.7472, 0.0814], ["As", 0.1277, 0.3776, 0.0377], ["As", 0.3771, 0.1164, 0.0451], ["As", 0.1273, 0.8658, 0.0358], ["As", 0.3687, 0.6342, 0.044], ["As", 0.6253, 0.3729, 0.0472], ["As", 0.8895, 0.123, 0.0417], ["As", 0.6248, 0.8757, 0.0436], ["As", 0.8899, 0.626, 0.0387], ["Ga", 0.0066, 0.2481, 0.9944], ["Ga", 0.3001, 0.9592, 0.0005], ["Ga", 0.0379, 0.7175, 0.9872], ["Ga", 0.2481, 0.521, 0.9977], ["Ga", 0.5308, 0.2163, 0.0102], ["Ga", 0.7464, 0.0083, 0.0045], ["Ga", 0.4526, 0.7998, 0.0055], ["Ga", 0.7666, 0.4794, 0.008], ["O", 0.0959, 0.3082, 0.6431], ["Si", 0.7699, 0.6071, 0.5645], ["O", 0.939, 0.8569, 0.5262], ["O", 0.3608, 0.2868, 0.5913], ["Be", 0.2175, 0.5178, 0.8603], ["Si", 0.2528, 0.9364, 0.7915], ["O", 0.8149, 0.9403, 0.9634], ["O", 0.2354, 0.4401, 0.819], ["Be", 0.3174, 0.3269, 0.8137], ["O", 0.7235, 0.2413, 0.5359], ["O", 0.0876, 0.6789, 0.5078], ["O", 0.7166, 0.7452, 0.9317], ["O", 0.7501, 0.7415, 0.8399], ["O", 0.7243, 0.4794, 0.9565], ["Si", 0.9938, 0.7315, 0.5397], ["O", 0.9899, 0.5064, 0.4647], ["O", 0.8169, 0.8963, 0.7363], ["Si", 0.756, 0.7434, 0.6478], ["O", 0.4536, 0.5, 0.8428], ["O", 0.807, 0.2937, 0.6068], ["O", 0.6328, 0.0979, 0.9054], ["O", 0.3002, 0.8387, 0.5219], ["Si", 0.0675, 0.1746, 0.6549], ["Si", 0.9733, 0.4587, 0.8765], ["Si", 0.2102, 0.9472, 0.6281], ["O", 0.8222, 0.3014, 0.7862], ["Si", 0.4647, 0.9888, 0.6581], ["O", 0.7143, 0.2036, 0.4586], ["Si", 0.2136, 0.5562, 0.7919], ["O", 0.875, 0.7568, 0.6734], ["O", 0.7235, 0.8733, 0.6328], ["Si", 0.84, 0.9951, 0.7706], ["O", 0.8519, 0.9337, 0.8134], ["Si", 0.5109, 0.3226, 0.768], ["O", 0.1535, 0.6163, 0.9644], ["O", 0.5107, 0.7096, 0.9671], ["Si", 0.3856, 0.7857, 0.4886], ["O", 0.6539, 0.6902, 0.675], ["O", 0.325, 0.9744, 0.6546], ["O", 0.5358, 0.8797, 0.915], ["O", 0.5014, 0.3262, 0.6571], ["O", 0.2746, 0.6841, 0.5929], ["O", 0.017, 0.9285, 0.7001], ["Si", 0.9829, 0.6573, 0.7797], ["O", 0.2555, 0.0458, 0.9599], ["Si", 0.1451, 0.6944, 0.616], ["O", 0.8632, 0.386, 0.4249], ["O", 0.5225, 0.8201, 0.4988], ["O", 0.4694, 0.4211, 0.9126], ["O", 0.9801, 0.3535, 0.8461], ["O", 0.4038, 0.4863, 0.6041], ["O", 0.7775, 0.1978, 0.8457], ["O", 0.9232, 0.4104, 0.918], ["Si", 0.2667, 0.111, 0.4758], ["O", 0.3104, 0.6086, 0.7625], ["O", 0.339, 0.2514, 0.8492], ["Be", 0.1661, 0.6236, 0.9132], ["O", 0.2846, 0.2513, 0.4667], ["O", 0.179, 0.9803, 0.7535], ["O", 0.5046, 0.2497, 0.9573], ["O", 0.2852, 0.2679, 0.9331], ["Be", 0.2513, 0.9592, 0.5397], ["O", 0.5841, 0.3359, 0.586], ["O", 0.9799, 0.9309, 0.4556], ["O", 0.0835, 0.5568, 0.7732], ["O", 0.5417, 0.463, 0.7716], ["O", 0.7482, 0.0761, 0.6025], ["O", 0.675, 0.5319, 0.8291], ["Si", 0.5178, 0.7348, 0.6818], ["Si", 0.4386, 0.539, 0.8883], ["O", 0.3012, 0.0522, 0.8131], ["O", 0.127, 0.6538, 0.4314], ["Be", 0.6816, 0.5972, 0.4886], ["O", 0.1014, 0.1425, 0.7009], ["O", 0.8677, 0.3389, 0.9862], ["O", 0.3739, 0.3059, 0.7737], ["O", 0.6991, 0.1977, 0.6675], ["Si", 0.1304, 0.7542, 0.8459], ["Si", 0.7189, 0.3328, 0.5724], ["O", 0.6266, 0.6361, 0.448], ["O", 0.4345, 0.0436, 0.8732], ["O", 0.156, 0.8187, 0.6413], ["Si", 0.5746, 0.7452, 0.9269], ["O", 0.5694, 0.279, 0.727], ["Si", 0.4004, 0.3428, 0.9446], ["Si", 0.3041, 0.4099, 0.5735], ["Si", 0.5677, 0.2259, 0.684], ["Si", 0.9217, 0.8285, 0.7117], ["O", 0.3546, 0.8256, 0.4426], ["O", 0.4353, 0.6744, 0.6505], ["O", 0.0104, 0.7274, 0.8206], ["O", 0.9634, 0.0614, 0.7603], ["O", 0.6487, 0.1256, 0.9865], ["O", 0.8887, 0.6352, 0.5411], ["O", 0.5058, 0.6793, 0.7996], ["Be", 0.3303, 0.7944, 0.5697], ["O", 0.5311, 0.9983, 0.6152], ["O", 0.1348, 0.7433, 0.8921], ["O", 0.1104, 0.5719, 0.636], ["Si", 0.7927, 0.6098, 0.8301], ["Si", 0.7232, 0.2089, 0.7993], ["O", 0.3619, 0.4397, 0.5313], ["O", 0.2168, 0.0659, 0.5165], ["O", 0.3509, 0.8412, 0.7758], ["Si", 0.7934, 0.1922, 0.4979], ["Si", 0.7974, 0.1754, 0.6336], ["O", 0.1279, 0.0644, 0.6291], ["O", 0.2624, 0.9229, 0.5833], ["O", 0.6578, 0.8927, 0.5594], ["Si", 0.4704, 0.3541, 0.6127], ["O", 0.4683, 0.7542, 0.5706], ["O", 0.2998, 0.5652, 0.8961], ["Si", 0.832, 0.8317, 0.9337], ["O", 0.7315, 0.0867, 0.7743], ["Si", 0.3508, 0.5017, 0.4894], ["O", 0.1706, 0.431, 0.5809], ["Si", 0.6637, 0.9617, 0.6021], ["Si", 0.8102, 0.3741, 0.9425], ["Si", 0.5462, 0.5452, 0.8099], ["O", 0.6632, 0.6645, 0.5334], ["O", 0.7671, 0.6634, 0.6075], ["O", 0.7517, 0.4686, 0.5641], ["O", 0.8533, 0.6037, 0.7868], ["O", 0.3904, 0.042, 0.4664], ["Si", 0.3197, 0.1148, 0.8559], ["O", 0.7746, 0.8371, 0.4709], ["Si", 0.5586, 0.9892, 0.8852], ["Be", 0.6274, 0.1811, 0.9436], ["O", 0.52, 0.878, 0.6804], ["Be", 0.3894, 0.6281, 0.6131], ["O", 0.4448, 0.4506, 0.4586], ["O", 0.5881, 0.2511, 0.8013], ["O", 0.7645, 0.4942, 0.4868], ["Be", 0.7265, 0.1837, 0.8866], ["O", 0.8463, 0.8892, 0.8897], ["O", 0.1012, 0.5153, 0.8858], ["O", 0.4904, 0.1075, 0.6825], ["Si", 0.4097, 0.714, 0.7661], ["O", 0.9243, 0.1475, 0.6512], ["O", 0.5279, 0.6485, 0.8954], ["O", 0.053, 0.7391, 0.5816], ["O", 0.48, 0.707, 0.7259], ["O", 0.9436, 0.7542, 0.9472], ["Be", 0.883, 0.2939, 0.8256], ["O", 0.7376, 0.2643, 0.9239], ["O", 0.8796, 0.5596, 0.8633], ["O", 0.1661, 0.0964, 0.4371], ["Si", 0.5751, 0.7876, 0.5423], ["Si", 0.8726, 0.4188, 0.4723], ["O", 0.2102, 0.1, 0.8877], ["O", 0.1771, 0.8738, 0.826], ["Si", 0.1096, 0.588, 0.473], ["O", 0.2117, 0.4917, 0.478], ["O", 0.6465, 0.944, 0.8506], ["O", 0.9862, 0.7379, 0.7411], ["O", 0.838, 0.0563, 0.502], ["Si", 0.7749, 0.8781, 0.8486], ["O", 0.0733, 0.1879, 0.9504], ["Si", 0.2024, 0.1489, 0.9328], ["O", 0.8999, 0.2946, 0.4937], ["O", 0.3659, 0.424, 0.9816], ["Si", 0.0685, 0.0321, 0.7288], ["Be", 0.1168, 0.4339, 0.624], ["O", 0.2169, 0.6443, 0.8306], ["Si", 0.8791, 0.9225, 0.4882], ["O", 0.3735, 0.6441, 0.4905]]}, "structure_after_r2scan": {"lattice_angstrom": [[11.336, 0.0, 0.0], [0.0, 11.336, 0.0], [0.0, 0.0, 34.054]], "sites_fractional": [["Ga", 0.0366, 0.0084, 0.417], ["Ga", 0.2353, 0.2429, 0.4165], ["Ga", 0.9739, 0.4948, 0.4033], ["Ga", 0.2431, 0.7417, 0.408], ["Ga", 0.4368, 0.9769, 0.4211], ["Ga", 0.7573, 0.2542, 0.4101], ["Ga", 0.5242, 0.5227, 0.4194], ["Ga", 0.7149, 0.7614, 0.426], ["As", 0.1244, 0.3753, 0.374], ["As", 0.3697, 0.1297, 0.3735], ["As", 0.1289, 0.8779, 0.37], ["As", 0.3828, 0.6199, 0.3739], ["As", 0.6216, 0.3788, 0.3748], ["As", 0.8859, 0.1182, 0.3762], ["As", 0.6057, 0.8857, 0.3809], ["As", 0.8567, 0.647, 0.3758], ["Ga", 0.9989, 0.2468, 0.3324], ["Ga", 0.2528, 0.0043, 0.3309], ["Ga", 0.9972, 0.7508, 0.3328], ["Ga", 0.2539, 0.4999, 0.3327], ["Ga", 0.5, 0.2512, 0.333], ["Ga", 0.7486, 0.9994, 0.3356], ["Ga", 0.5009, 0.7528, 0.3337], ["Ga", 0.749, 0.5032, 0.3335], ["As", 0.125, 0.125, 0.2913], ["As", 0.375, 0.375, 0.2913], ["As", 0.125, 0.625, 0.2913], ["As", 0.375, 0.875, 0.2913], ["As", 0.625, 0.125, 0.2913], ["As", 0.875, 0.375, 0.2913], ["As", 0.625, 0.625, 0.2913], ["As", 0.875, 0.875, 0.2913], ["Ga", 0.0, 0.0, 0.2497], ["Ga", 0.25, 0.25, 0.2497], ["Ga", 0.0, 0.5, 0.2497], ["Ga", 0.25, 0.75, 0.2497], ["Ga", 0.5, 0.0, 0.2497], ["Ga", 0.75, 0.25, 0.2497], ["Ga", 0.5, 0.5, 0.2497], ["Ga", 0.75, 0.75, 0.2497], ["As", 0.125, 0.375, 0.2081], ["As", 0.375, 0.125, 0.2081], ["As", 0.125, 0.875, 0.2081], ["As", 0.375, 0.625, 0.2081], ["As", 0.625, 0.375, 0.2081], ["As", 0.875, 0.125, 0.2081], ["As", 0.625, 0.875, 0.2081], ["As", 0.875, 0.625, 0.2081], ["Ga", 0.0, 0.25, 0.1664], ["Ga", 0.25, 0.0, 0.1664], ["Ga", 0.0, 0.75, 0.1664], ["Ga", 0.25, 0.5, 0.1664], ["Ga", 0.5, 0.25, 0.1664], ["Ga", 0.75, 0.0, 0.1664], ["Ga", 0.5, 0.75, 0.1664], ["Ga", 0.75, 0.5, 0.1664], ["As", 0.125, 0.125, 0.1248], ["As", 0.375, 0.375, 0.1248], ["As", 0.125, 0.625, 0.1248], ["As", 0.375, 0.875, 0.1248], ["As", 0.625, 0.125, 0.1248], ["As", 0.875, 0.375, 0.1248], ["As", 0.625, 0.625, 0.1248], ["As", 0.875, 0.875, 0.1248], ["Ga", 0.003, 0.9937, 0.0814], ["Ga", 0.2467, 0.2551, 0.0822], ["Ga", 0.0026, 0.4957, 0.0817], ["Ga", 0.2449, 0.7543, 0.0835], ["Ga", 0.5033, 0.9954, 0.0855], ["Ga", 0.7578, 0.2443, 0.0835], ["Ga", 0.4972, 0.4995, 0.0844], ["Ga", 0.7579, 0.7446, 0.0824], ["As", 0.1238, 0.3751, 0.0369], ["As", 0.3776, 0.1201, 0.045], ["As", 0.1171, 0.8582, 0.0346], ["As", 0.3612, 0.6194, 0.0449], ["As", 0.623, 0.3691, 0.0458], ["As", 0.885, 0.1213, 0.0405], ["As", 0.6328, 0.8768, 0.0434], ["As", 0.8869, 0.6221, 0.0377], ["Ga", 0.9992, 0.248, 0.9934], ["Ga", 0.2456, 0.0026, 0.0057], ["Ga", 0.0223, 0.7063, 0.9833], ["Ga", 0.2379, 0.5157, 0.9946], ["Ga", 0.5278, 0.2179, 0.0071], ["Ga", 0.7456, 0.0114, 0.0002], ["Ga", 0.4971, 0.7449, 0.0134], ["Ga", 0.7656, 0.473, 0.0069], ["O", 0.0897, 0.2959, 0.6389], ["Si", 0.7577, 0.6027, 0.563], ["O", 0.9277, 0.8472, 0.5264], ["O", 0.3455, 0.2618, 0.5789], ["Be", 0.2027, 0.5143, 0.8574], ["Si", 0.2358, 0.9329, 0.7896], ["O", 0.8097, 0.9387, 0.9596], ["O", 0.2211, 0.4389, 0.8164], ["Be", 0.303, 0.3269, 0.8102], ["O", 0.7138, 0.2395, 0.5339], ["O", 0.0785, 0.6726, 0.5071], ["O", 0.6943, 0.7476, 0.9322], ["O", 0.7313, 0.7384, 0.8358], ["O", 0.7181, 0.478, 0.9557], ["Si", 0.9854, 0.7227, 0.5397], ["O", 0.986, 0.5026, 0.4627], ["O", 0.7979, 0.8926, 0.7336], ["Si", 0.735, 0.7395, 0.6458], ["O", 0.4389, 0.5003, 0.8393], ["O", 0.7948, 0.2927, 0.6048], ["O", 0.6177, 0.1013, 0.9011], ["O", 0.2959, 0.8285, 0.5196], ["Si", 0.0547, 0.1643, 0.6514], ["Si", 0.9559, 0.4613, 0.8742], ["Si", 0.1992, 0.9423, 0.625], ["O", 0.8039, 0.3001, 0.7807], ["Si", 0.4497, 0.9772, 0.6524], ["O", 0.7106, 0.1981, 0.4571], ["Si", 0.2026, 0.5557, 0.7893], ["O", 0.8534, 0.7497, 0.6718], ["O", 0.7026, 0.8708, 0.6317], ["Si", 0.8254, 0.9909, 0.7675], ["O", 0.84, 0.9298, 0.8104], ["Si", 0.4946, 0.3191, 0.7631], ["O", 0.1424, 0.6109, 0.962], ["O", 0.4794, 0.7235, 0.963], ["Si", 0.3836, 0.7822, 0.4862], ["O", 0.6326, 0.6806, 0.6714], ["O", 0.3094, 0.9946, 0.6499], ["O", 0.5209, 0.8849, 0.9107], ["O", 0.4609, 0.2684, 0.6507], ["O", 0.2749, 0.6713, 0.5929], ["O", 0.0001, 0.9173, 0.6974], ["Si", 0.968, 0.6507, 0.7784], ["O", 0.2537, 0.0503, 0.9571], ["Si", 0.1428, 0.6861, 0.6146], ["O", 0.8596, 0.3822, 0.4235], ["O", 0.52, 0.8195, 0.4955], ["O", 0.4622, 0.4225, 0.9093], ["O", 0.9565, 0.3642, 0.841], ["O", 0.3775, 0.4522, 0.6038], ["O", 0.7593, 0.2035, 0.8416], ["O", 0.9144, 0.4046, 0.9157], ["Si", 0.2626, 0.1067, 0.476], ["O", 0.302, 0.6074, 0.7608], ["O", 0.3253, 0.2521, 0.8459], ["Be", 0.1543, 0.6194, 0.91], ["O", 0.2764, 0.2487, 0.4683], ["O", 0.1619, 0.9679, 0.7507], ["O", 0.4967, 0.2509, 0.9548], ["O", 0.277, 0.2719, 0.9303], ["Be", 0.2459, 0.9468, 0.5378], ["O", 0.5695, 0.3204, 0.5857], ["O", 0.981, 0.9293, 0.4576], ["O", 0.0733, 0.5569, 0.7702], ["O", 0.5317, 0.4583, 0.7681], ["O", 0.7414, 0.0725, 0.6004], ["O", 0.6603, 0.5256, 0.828], ["Si", 0.4929, 0.7108, 0.6776], ["Si", 0.4251, 0.5387, 0.8847], ["O", 0.2793, 0.0538, 0.8096], ["O", 0.1209, 0.6578, 0.4306], ["Be", 0.6788, 0.5959, 0.4866], ["O", 0.091, 0.1295, 0.697], ["O", 0.8602, 0.3358, 0.9843], ["O", 0.3575, 0.3078, 0.7702], ["O", 0.6833, 0.1943, 0.6643], ["Si", 0.1163, 0.7514, 0.844], ["Si", 0.703, 0.3285, 0.5709], ["O", 0.6244, 0.6337, 0.446], ["O", 0.4209, 0.0435, 0.8676], ["O", 0.1562, 0.8105, 0.6402], ["Si", 0.5539, 0.7514, 0.9235], ["O", 0.5442, 0.273, 0.7211], ["Si", 0.394, 0.345, 0.9415], ["Si", 0.2883, 0.3912, 0.5674], ["Si", 0.5497, 0.2002, 0.6813], ["Si", 0.9015, 0.8214, 0.7097], ["O", 0.3526, 0.8268, 0.4406], ["O", 0.4154, 0.6165, 0.6555], ["O", 0.9964, 0.722, 0.8191], ["O", 0.9486, 0.0559, 0.7563], ["O", 0.6404, 0.1224, 0.9831], ["O", 0.8833, 0.6228, 0.5424], ["O", 0.499, 0.676, 0.7961], ["Be", 0.3308, 0.7826, 0.5695], ["O", 0.5208, 0.0053, 0.6111], ["O", 0.1217, 0.7399, 0.8904], ["O", 0.1112, 0.5597, 0.6327], ["Si", 0.7769, 0.6056, 0.8294], ["Si", 0.7072, 0.2071, 0.7948], ["O", 0.3543, 0.4423, 0.5289], ["O", 0.2103, 0.055, 0.5153], ["O", 0.3378, 0.839, 0.7763], ["Si", 0.7875, 0.1886, 0.497], ["Si", 0.7849, 0.1739, 0.6315], ["O", 0.1056, 0.0508, 0.6247], ["O", 0.2552, 0.9105, 0.5813], ["O", 0.6543, 0.8949, 0.5564], ["Si", 0.4461, 0.3187, 0.6077], ["O", 0.4679, 0.7575, 0.568], ["O", 0.286, 0.5591, 0.8936], ["Si", 0.816, 0.8262, 0.9309], ["O", 0.7175, 0.0826, 0.7715], ["Si", 0.3462, 0.4989, 0.4861], ["O", 0.1551, 0.4153, 0.5751], ["Si", 0.6531, 0.9616, 0.5995], ["Si", 0.801, 0.3714, 0.9405], ["Si", 0.5347, 0.5407, 0.8064], ["O", 0.6606, 0.6663, 0.5301], ["O", 0.7517, 0.6626, 0.6052], ["O", 0.725, 0.4667, 0.5623], ["O", 0.8426, 0.5902, 0.7874], ["O", 0.3887, 0.043, 0.4661], ["Si", 0.3053, 0.1156, 0.8517], ["O", 0.7717, 0.837, 0.4689], ["Si", 0.5453, 0.9922, 0.8804], ["Be", 0.6172, 0.1797, 0.9401], ["O", 0.4733, 0.8421, 0.6612], ["Be", 0.36, 0.5867, 0.6179], ["O", 0.4386, 0.4431, 0.4555], ["O", 0.5707, 0.2451, 0.796], ["O", 0.7613, 0.4926, 0.485], ["Be", 0.7113, 0.1883, 0.8827], ["O", 0.8303, 0.8789, 0.8866], ["O", 0.0862, 0.5135, 0.8829], ["O", 0.5008, 0.0665, 0.6854], ["Si", 0.3992, 0.7149, 0.7644], ["O", 0.9105, 0.146, 0.6499], ["O", 0.5095, 0.6519, 0.8929], ["O", 0.0509, 0.7322, 0.5806], ["O", 0.466, 0.7207, 0.7236], ["O", 0.9232, 0.7425, 0.9449], ["Be", 0.8618, 0.3006, 0.8205], ["O", 0.7271, 0.2629, 0.9216], ["O", 0.8594, 0.5646, 0.8655], ["O", 0.1663, 0.093, 0.436], ["Si", 0.5726, 0.7894, 0.5393], ["Si", 0.8685, 0.415, 0.471], ["O", 0.1993, 0.1016, 0.8853], ["O", 0.1615, 0.8724, 0.8248], ["Si", 0.1038, 0.5868, 0.4713], ["O", 0.2075, 0.4915, 0.4743], ["O", 0.6351, 0.9448, 0.8469], ["O", 0.9624, 0.7316, 0.7401], ["O", 0.833, 0.0529, 0.5019], ["Si", 0.7607, 0.8738, 0.8448], ["O", 0.068, 0.1874, 0.9498], ["Si", 0.1948, 0.1533, 0.9297], ["O", 0.8943, 0.2907, 0.4926], ["O", 0.3609, 0.4264, 0.9788], ["Si", 0.0535, 0.0217, 0.7254], ["Be", 0.1089, 0.4212, 0.6195], ["O", 0.204, 0.6428, 0.8284], ["Si", 0.875, 0.9192, 0.4886], ["O", 0.3749, 0.6402, 0.4856]]}, "definitions": "The barrier for holes is the channel's valence edge less the insulator's, and that for electrons is the insulator's conduction edge less the channel's. By our own rule, the glass's valence edge passes over one filled level for every 20 anions, which in oxides usually puts it 0.2 to 0.7 eV under the highest, and with nitrogen can put it further. Its conduction edge passes over up to as many empty levels that are spread over fewer than ten atoms.", "run_times": ["r²SCAN and HSE06 on the channel's crystal in our DFT code (8 atoms): 46 s on 16 vCPUs (Intel Xeon).", "melt, quench and vibrations of the glass with PET-MAD, 6 runs (126 atoms): 2,245 to 2,468 s each on 4 vCPUs (AMD EPYC).", "r²SCAN relaxation of the glass in our DFT code, 6 runs (126 atoms): 110 to 371 s each on 16 vCPUs (AMD EPYC).", "levels of the glass in our DFT code, once with HSE06 and twice with dielectric-dependent PBE0, 6 runs (126 atoms): 200 to 376 s each on 16 vCPUs (AMD EPYC, Intel Xeon).", "melt and quench of the insulator on the channel with PET-MAD, 10 runs (254 atoms): 1,290 to 2,238 s each on 16 vCPUs (AMD EPYC).", "r²SCAN relaxation of the stack in our DFT code, 10 runs (254 atoms): 212 to 750 s each on 16 vCPUs (AMD EPYC, Intel Xeon)."]}